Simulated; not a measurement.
{"material": "amorphous SiO₂/largely crystalline HfO₂ with an oxide layer of 75% Al and 25% Y", "family": "dipole layers between amorphous silica and largely crystalline hafnia", "design": {"dopant": "Al", "codopant": "Y", "share": 25}, "added_cations_1e14_per_cm2": {"Al": 5.44, "Y": 1.81}, "method": "Learned potentials made this structure. NEP89 quenched the two films, and PET-MAD relaxed them, and then, with every mass set to 25 u, melted the middle of the stack at 5000 K, held it at 3200 K for 4.5 ps, cooled it to 1400 K in 9 ps and then to 100 K, and relaxed it. r²SCAN at 500 eV (PAW, Γ point, dipole correction) then relaxed it for up to 12 steps, towards 0.12 eV/Å. Atoms tagged 0 stayed where the potentials put them, and those tagged 2 moved as one body. The undoped stacks' and crystalline oxides' values were calculated beforehand in the DFT code, with the same PAW files. A threshold shift is the vacuum step of a blank, which is the same stack with a layer of HfO₂, less this stack's.", "check_against_measurements": "This method missed its check: for six elements, differences between mean shifts were 0.32 V off, where 0.25 was allowed and predicting no change gives 0.44. That supports a large change's direction, and not its size. The other quantities are unchecked. Measured with Al alone, in other stacks: +40 mV for each 10¹⁴/cm² (Suarez-Segovia et al., IEEE Electron Device Letters), and +0.12 V for 0.56 nm of its oxide (Zheng et al., IEEE Transactions on Electron Devices, 2022). Measured with Y alone, in other stacks: −0.14 V for 0.1 nm of its oxide, and −0.22 V for 0.7 nm (Zheng et al., IEEE Transactions on Electron Devices, 2022).", "limits": "There is no silicon channel, gate metal or fixed charge, and the layer was put at the interface by hand. The potentials have no explicit long-range electrostatics. PET-MAD's energies favour large dipoles more than r²SCAN's do, so it probably exaggerates differences between layers. The slab's free faces can set its gap. The melt's height is fixed by an assumed volume for each oxide, which the added thickness mostly repeats.", "note": "This is one small glass. Its step scatters from glass to glass by 0.6 to 1.2 V, depending on the layer, so only the mean of many is a prediction. A state's shares are as the DFT code divides it among the atoms, and another division would give other shares.", "zero_of_the_shifts": "The blank only adds HfO₂ to HfO₂, which should shift nothing, yet its vacuum step lies 0.26 ± 0.05 V from that of the stack with no layer, for an unknown cause. So the zero of these shifts is unsure by about that much, and those from the blank were mostly more negative than the measured ones. This layer's mean shift is negative from the blank and positive from the stack with no layer, so the calculation doesn't show which way it moves a threshold.", "threshold_shift_of_all_cells_V": {"mean": -0.074, "standard_error": 0.081, "cells": 128, "mean_from_the_stack_with_no_layer": 0.19}, "r2SCAN": {"vacuum_step_hafnia_less_silica_eV": -1.125, "slab_gap_eV": 4.321, "highest_filled_state_shares": {"O": 0.95, "Si": 0.0, "Hf": 0.03, "Al": 0.01, "Y": 0.01}, "lowest_empty_state_shares": {"O": 0.38, "Si": 0.0, "Hf": 0.61, "Al": 0.0, "Y": 0.0}, "threshold_shift_V": -0.565, "largest_force_left_eV_per_angstrom": 0.093, "dopants": {"Al": {"effective_coordination_number": 4.28, "oxygen_bond_angstrom": 1.804, "share_of_its_oxygens_on_Si": 0.18, "share_of_its_oxygens_on_Hf": 0.82}, "Y": {"effective_coordination_number": 4.62, "oxygen_bond_angstrom": 2.245, "share_of_its_oxygens_on_Si": 0.45, "share_of_its_oxygens_on_Hf": 0.55}}, "Si_O_Si_bridges": 45, "oxygens_on_one_Si": 6, "O_O_bonds": 0}, "structure_from_the_learned_potentials": {"cell_angstrom": [10.5, 10.5, 29.0], "elements": "O O O O O O O O O Si O O Si Si O Si Si Si O O O O O O O Si O O O O O Si O O O O O O O O O O Si Si Si O Si O O O Si O O O Si Si O O Si Si Si O Si O Si Si O O Si O Si Si O Hf O O O O O O O Hf Hf O O O Hf Hf O Hf O O O Hf Hf O Hf O O O Hf O O O O O O Hf O O O O Hf O O Hf O Hf Hf O O O O Hf O Hf O O O O O Hf O Hf Hf O Hf Hf O Hf O Hf O O O Al Y O Al Al O Al O O Al Y O O O Al O O O O", "tags": "10010001001010111010110111011000110111100011001000000010111011111011000022212112122111212112221111111212121121222111112212211211122222122122212211111111111111111111", "positions_angstrom": [[2.277, 2.488, 10.36], [7.977, 2.748, 7.062], [0.426, 9.484, 7.644], [2.489, 9.461, 13.145], [2.584, 2.646, 5.935], [4.185, 0.449, 6.396], [9.515, 9.741, 5.458], [1.555, 5.488, 10.077], [2.039, 4.202, 7.961], [7.746, 1.691, 8.258], [0.075, 9.853, 12.468], [6.371, 1.012, 7.801], [2.616, 1.076, 9.648], [0.568, 9.525, 6.018], [5.262, 4.122, 13.502], [5.33, 5.188, 9.915], [0.792, 4.947, 11.441], [9.56, 9.828, 8.432], [6.446, 10.338, 10.502], [1.297, 8.131, 5.521], [8.501, 6.143, 10.339], [4.182, 0.726, 9.768], [8.597, 4.931, 5.821], [0.074, 6.331, 11.973], [7.556, 2.128, 9.81], [2.414, 2.701, 11.966], [0.085, 3.268, 6.433], [5.761, 8.5, 12.907], [5.597, 6.442, 10.94], [8.351, 9.051, 7.677], [9.152, 0.88, 8.262], [5.559, 10.349, 7.054], [3.88, 2.228, 12.435], [10.196, 3.763, 11.674], [2.138, 6.81, 7.696], [1.884, 10.445, 10.606], [9.683, 9.484, 9.982], [6.462, 2.089, 12.177], [2.043, 4.231, 12.328], [9.245, 4.48, 8.405], [2.243, 1.184, 8.087], [7.773, 6.522, 7.772], [8.957, 6.628, 11.827], [2.923, 8.0, 13.793], [9.147, 3.828, 6.896], [1.614, 5.299, 5.638], [5.205, 3.159, 12.251], [8.038, 7.598, 5.435], [1.598, 0.23, 5.685], [6.657, 4.666, 9.032], [1.607, 3.85, 6.443], [4.051, 5.562, 8.954], [10.165, 6.702, 6.801], [6.602, 9.758, 5.914], [7.171, 1.171, 11.049], [1.216, 6.734, 6.361], [1.494, 1.498, 12.682], [3.56, 7.13, 12.586], [5.05, 9.859, 9.808], [2.69, 1.112, 6.518], [4.929, 7.671, 11.823], [1.862, 7.118, 14.677], [9.285, 9.617, 11.533], [4.378, 8.702, 10.667], [1.563, 10.391, 12.202], [8.066, 5.465, 8.952], [5.007, 3.894, 10.831], [8.498, 0.559, 11.821], [8.619, 6.443, 6.399], [5.19, 9.317, 8.286], [2.451, 5.576, 8.709], [8.099, 9.102, 6.065], [5.57, 3.929, 21.748], [4.1, 7.43, 23.135], [2.804, 2.182, 23.51], [2.12, 5.727, 19.819], [5.247, 9.179, 23.56], [7.055, 5.595, 20.057], [1.535, 3.638, 17.915], [8.099, 3.931, 21.558], [4.165, 1.897, 19.079], [6.686, 5.679, 22.038], [1.436, 2.182, 22.035], [1.635, 2.082, 19.941], [9.569, 6.838, 15.545], [4.284, 7.127, 17.856], [1.437, 9.181, 22.033], [7.714, 2.939, 16.282], [10.498, 2.179, 23.562], [2.91, 0.383, 19.386], [1.9, 0.846, 17.62], [2.805, 9.184, 23.508], [2.803, 5.685, 23.509], [4.1, 0.429, 23.138], [0.277, 2.134, 18.278], [7.0, 4.061, 18.05], [2.805, 3.832, 19.352], [9.391, 0.529, 17.741], [4.134, 5.55, 15.868], [7.098, 6.094, 15.796], [2.616, 7.572, 19.181], [2.85, 7.431, 21.55], [4.596, 4.28, 18.57], [5.245, 5.678, 23.56], [9.292, 3.306, 17.534], [8.054, 5.682, 23.514], [9.377, 2.124, 19.78], [8.432, 4.025, 19.482], [0.32, 3.932, 21.748], [6.933, 9.297, 19.662], [0.321, 7.432, 21.747], [10.498, 9.181, 23.56], [9.351, 7.431, 23.14], [9.547, 5.644, 19.387], [6.786, 2.283, 19.969], [5.663, 5.476, 17.278], [4.026, 0.46, 15.202], [9.535, 0.081, 15.788], [4.099, 3.928, 23.138], [8.1, 0.431, 21.556], [1.811, 7.359, 17.251], [8.056, 2.183, 23.515], [8.101, 7.43, 21.556], [2.383, 1.304, 15.648], [4.105, 9.24, 19.14], [6.687, 2.181, 22.04], [0.527, 9.345, 15.682], [6.81, 1.488, 17.682], [1.616, 9.185, 19.848], [2.85, 0.431, 21.552], [5.572, 0.431, 21.748], [9.352, 0.429, 23.139], [0.321, 0.431, 21.744], [1.435, 5.682, 22.034], [8.31, 7.149, 19.521], [5.246, 2.18, 23.565], [6.688, 9.18, 22.038], [7.912, 0.685, 19.228], [5.574, 7.43, 21.747], [9.35, 3.93, 23.142], [8.056, 9.183, 23.513], [7.886, 7.872, 16.499], [2.847, 3.931, 21.554], [10.497, 5.681, 23.563], [2.985, 3.067, 15.27], [5.603, 8.561, 18.398], [9.636, 2.539, 13.452], [9.108, 8.194, 17.989], [5.688, 2.719, 18.573], [4.416, 4.007, 15.02], [8.169, 5.941, 13.019], [0.618, 7.633, 15.87], [8.182, 1.488, 14.961], [6.748, 7.088, 18.166], [3.294, 7.049, 16.236], [5.7, 9.71, 14.753], [8.789, 3.998, 14.841], [6.135, 9.058, 16.796], [8.099, 9.321, 15.147], [8.473, 5.7, 14.69], [3.962, 8.237, 15.057], [5.774, 3.594, 16.085], [8.634, 8.231, 11.947], [0.347, 1.511, 15.082]]}, "structure_after_r2SCAN": {"cell_angstrom": [10.5, 10.5, 29.0], "elements": "O O O O O O O O O Si O O Si Si O Si Si Si O O O O O O O Si O O O O O Si O O O O O O O O O O Si Si Si O Si O O O Si O O O Si Si O O Si Si Si O Si O Si Si O O Si O Si Si O Hf O O O O O O O Hf Hf O O O Hf Hf O Hf O O O Hf Hf O Hf O O O Hf O O O O O O Hf O O O O Hf O O Hf O Hf Hf O O O O Hf O Hf O O O O O Hf O Hf Hf O Hf Hf O Hf O Hf O O O Al Y O Al Al O Al O O Al Y O O O Al O O O O", "tags": "10010001001010111010110111011000110111100011001000000010111011111011000022212112122111212112221111111212121121222111112212211211122222122122212211111111111111111111", "positions_angstrom": [[2.271, 2.469, 10.355], [7.977, 2.748, 7.062], [0.426, 9.484, 7.644], [2.497, 9.382, 13.07], [2.584, 2.646, 5.935], [4.185, 0.449, 6.396], [9.515, 9.741, 5.458], [1.566, 5.486, 10.077], [2.039, 4.202, 7.961], [7.746, 1.691, 8.258], [0.08, 9.913, 12.455], [6.371, 1.012, 7.801], [2.622, 1.068, 9.639], [0.568, 9.525, 6.018], [5.301, 4.121, 13.423], [5.331, 5.171, 9.89], [0.818, 4.902, 11.429], [9.56, 9.828, 8.432], [6.462, 10.33, 10.469], [1.297, 8.131, 5.521], [8.551, 6.172, 10.297], [4.185, 0.719, 9.77], [8.597, 4.931, 5.821], [0.09, 6.272, 11.985], [7.566, 2.141, 9.803], [2.455, 2.684, 11.952], [0.085, 3.268, 6.433], [5.853, 8.445, 12.824], [5.651, 6.419, 10.89], [8.351, 9.051, 7.677], [9.152, 0.88, 8.262], [5.559, 10.349, 7.054], [3.924, 2.197, 12.375], [10.251, 3.694, 11.619], [2.138, 6.81, 7.696], [1.875, 10.422, 10.565], [9.696, 9.464, 9.974], [6.483, 2.07, 12.149], [2.078, 4.209, 12.317], [9.245, 4.48, 8.405], [2.243, 1.184, 8.087], [7.773, 6.522, 7.772], [8.987, 6.606, 11.798], [2.977, 7.936, 13.719], [9.147, 3.828, 6.896], [1.614, 5.299, 5.638], [5.232, 3.141, 12.193], [8.038, 7.598, 5.435], [1.598, 0.23, 5.685], [6.657, 4.666, 9.032], [1.607, 3.85, 6.443], [4.051, 5.562, 8.954], [10.165, 6.702, 6.801], [6.602, 9.758, 5.914], [7.181, 1.16, 11.02], [1.216, 6.734, 6.361], [1.586, 1.447, 12.693], [3.627, 7.076, 12.518], [5.053, 9.854, 9.804], [2.69, 1.112, 6.518], [4.984, 7.633, 11.769], [1.954, 7.0, 14.582], [9.302, 9.603, 11.521], [4.397, 8.685, 10.652], [1.596, 10.355, 12.16], [8.066, 5.465, 8.952], [5.002, 3.862, 10.775], [8.503, 0.537, 11.785], [8.619, 6.443, 6.399], [5.19, 9.317, 8.286], [2.451, 5.576, 8.709], [8.099, 9.102, 6.065], [5.709, 3.858, 21.523], [4.239, 7.359, 22.91], [2.943, 2.112, 23.285], [2.22, 5.643, 19.628], [5.386, 9.108, 23.336], [7.184, 5.52, 19.827], [1.631, 3.576, 17.699], [8.238, 3.86, 21.333], [4.284, 1.805, 18.84], [6.825, 5.608, 21.814], [1.575, 2.111, 21.81], [1.752, 2.002, 19.707], [9.654, 6.671, 15.38], [4.386, 7.053, 17.714], [1.576, 9.11, 21.808], [7.754, 2.818, 16.091], [10.637, 2.108, 23.337], [3.026, 0.312, 19.163], [2.029, 0.762, 17.386], [2.944, 9.113, 23.283], [2.942, 5.614, 23.284], [4.239, 0.358, 22.913], [0.392, 2.057, 18.023], [7.101, 3.973, 17.842], [2.896, 3.756, 19.142], [9.517, 0.396, 17.593], [4.208, 5.47, 15.754], [7.176, 5.932, 15.653], [2.744, 7.495, 19.02], [2.989, 7.36, 21.326], [4.707, 4.204, 18.435], [5.384, 5.608, 23.336], [9.363, 3.185, 17.305], [8.193, 5.611, 23.29], [9.52, 2.061, 19.56], [8.55, 3.936, 19.253], [0.459, 3.861, 21.524], [7.058, 9.222, 19.47], [0.46, 7.361, 21.523], [10.637, 9.11, 23.336], [9.49, 7.36, 22.916], [9.667, 5.555, 19.146], [6.911, 2.224, 19.746], [5.745, 5.401, 17.147], [4.136, 0.435, 14.96], [9.615, -0.071, 15.654], [4.238, 3.858, 22.914], [8.239, 0.36, 21.331], [1.89, 7.264, 17.123], [8.195, 2.112, 23.291], [8.24, 7.359, 21.332], [2.463, 1.213, 15.417], [4.241, 9.181, 18.962], [6.826, 2.11, 21.816], [0.602, 9.201, 15.49], [6.927, 1.374, 17.489], [1.742, 9.115, 19.638], [2.989, 0.36, 21.327], [5.711, 0.36, 21.524], [9.492, 0.358, 22.914], [0.46, 0.36, 21.52], [1.574, 5.612, 21.81], [8.445, 7.06, 19.306], [5.386, 2.109, 23.34], [6.827, 9.11, 21.813], [8.047, 0.613, 19.039], [5.713, 7.359, 21.523], [9.489, 3.859, 22.917], [8.194, 9.112, 23.289], [7.956, 7.74, 16.294], [2.986, 3.86, 21.329], [10.636, 5.61, 23.338], [2.998, 2.999, 15.09], [5.73, 8.5, 18.233], [9.684, 2.371, 13.33], [9.219, 8.097, 17.737], [5.793, 2.631, 18.343], [4.446, 3.926, 14.924], [8.139, 5.886, 12.919], [0.676, 7.496, 15.76], [8.235, 1.329, 14.817], [6.849, 7.016, 17.984], [3.363, 6.966, 16.101], [5.812, 9.677, 14.626], [8.817, 3.851, 14.635], [6.254, 8.984, 16.633], [8.198, 9.181, 14.954], [8.539, 5.553, 14.546], [4.018, 8.201, 14.964], [5.768, 3.419, 15.988], [8.696, 8.209, 11.958], [0.38, 1.426, 15.033]]}, "run_times": ["melt and quench of 2 cells with the learned potential PET-MAD, 64 runs (164 atoms): 2,008 to 5,995 s each on 4 vCPUs (AMD EPYC, Intel Xeon).", "r²SCAN relaxation, 128 runs (164 atoms): 88 to 833 s each on 16 vCPUs (AMD EPYC, Intel Xeon).", "HSE06 single point, 4 runs (164 atoms): 411 to 614 s each on 16 vCPUs (AMD EPYC)."]}